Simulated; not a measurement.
{"formula": "Th2Se5", "space_group": "Pbcn", "property": "the gap in a hybrid made for molecules, with unscreened exchange at long range", "method": {"name": "a long-range corrected hybrid, starting from the crystal as relaxed in r²SCAN", "program": "dft", "settings": {"hybrid": "LC-wPBE"}, "run_in": "LC-ωPBE", "as_run": ["The DFT code calculated the crystal as relaxed in r²SCAN, with no atom moved, in LC-ωPBE, which has no exact exchange at short range and 100% at long range, on PBE."], "in_general": "CAM-B3LYP (Yanai et al., 2004) and LC-ωPBE (Vydrov and Scuseria, 2006) lack a crystal's screening. Spin–orbit coupling and zero-point motion are left out. Allowing for those, in our tests CAM-B3LYP's gaps were 1 to 3 eV too wide in semiconductors and main-group oxides, and LC-ωPBE's 4 to 5, reaching 5 and 7 with partly filled d shells. CAM-B3LYP was within about 1 eV in alkali halides and alkaline-earth fluorides. The DFT code gives the levels and the moments. Our own scripts find the band edges, taking levels between the k-mesh's points from a like hybrid of shorter range."}, "notes": ["The DFT code calculated the crystal as relaxed in r²SCAN, with no atom moved, in LC-ωPBE, which has no exact exchange at short range and 100% at long range, on PBE."], "values": {"band_gap_by_LC-ωPBE_in_eV": 5.27}, "structure": {"cell": {"a": 8.029, "b": 10.722, "c": 8.041}, "sites": [["Th", "8d", 0.262, 0.1471, -0.0129], ["Se", "4c", 0, 0.7496, 0.25], ["Se", "8d", 0.11, 0.1021, 0.3596], ["Se", "8d", 0.1325, 0.3927, 0.1162]], "relaxed_in": "r²SCAN", "starting_structure": "a measured one from the Crystallography Open Database"}, "notes_on_the_results": {"notes": ["Band gap (LC-ωPBE): 5.27 eV, indirect, from a point near k = (0.43, 0.49, 0.08) to a point near k = (0.43, 0, 0.08). At their nearest, the two edges' k-points lie 0.29 Å⁻¹ apart. The least direct gap is 5.30 eV, at the zone-boundary point k = (0.5, 0, 0). r²SCAN's own gap is 1.04 eV, and its least direct gap is 1.07 eV. Here k is in the reciprocal axes of the conventional cell."]}, "run_times": {"this_calculation": ["LC-ωPBE single point (28 atoms, 24 k-points): 5.0 min on 32 vCPUs (AMD EPYC).", "The DFT code, double-range-separated hybrid single point with band energies (28 atoms, 24 k-points, bands at 4 k-points): 6.5 min on 32 vCPUs (AMD EPYC).", "Together these used 6.1 vCPU-hours."]}}